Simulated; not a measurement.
{"formula": "BaNb5O13", "space_group": "Pbcm", "property": "electric field gradients and quadrupole couplings", "method": {"name": "r²SCAN", "program": "dft", "known_error": "In our tests on 74 crystals, none a known magnet or with a U, 83 quadrupole couplings lay typically 10% from the measured ones, but small ones can be far off, and in four salts with nearly degenerate d orbitals Fe's Mössbauer splittings were mostly 1.6 to 3 times too large."}, "notes": ["The gradients are for atoms at rest. Vzz is the tensor's principal value of largest size. A coupling is the size of eQVzz/h, for the isotope's tabulated quadrupole moment Q (Stone, IAEA, INDC(NDS)-0833, 2021). A site's number counts its element's sites in the structure's order.", "The gradients are those of the magnetic state, whose order, uneven filling of the orbitals or slight distortion can give a site a gradient or an asymmetry that the structure's symmetry forbids. Where it makes a site's atoms differ, the largest is given. An NQR line leaves out the hyperfine field of that order, which would split it.", "The remaining notes are on the crystal's structure and ground state.", "Without a U, r²SCAN can turn an insulating oxide or halide with moments into a metal.", "r²SCAN can give a metal moments that are too large, or that the real one lacks, and can choose the wrong order."], "caution": "Some of these results are doubtful; see the notes after them.", "structure": {"cell": {"a": 5.693, "b": 10.853, "c": 16.65}, "sites": [["Ba", "4d", 0.22, 0.1698, 0.25], ["Nb", "4c", 0.3222, 0.25, 0], ["Nb", "8e", 0.173, 0.5606, 0.0772], ["Nb", "8e", 0.3322, 0.6351, 0.636], ["O", "4d", 0.3753, 0.8369, 0.25], ["O", "8e", 0.0844, 0.5172, 0.6432], ["O", "8e", 0.1241, 0.7144, 0.1278], ["O", "8e", 0.1309, 0.1053, 0.5044], ["O", "8e", 0.3603, 0.626, 0.5119], ["O", "8e", 0.3988, 0.2482, 0.1121], ["O", "8e", 0.4187, 0.0011, 0.6374]], "relaxed_in": "r²SCAN", "starting_structure": "a guess, made by putting other elements into another crystal's structure, and relaxing or resizing it with learned potentials"}, "values": {"sites": {"Ba": {"Vzz_1e21_V_per_m2": -18.0, "asymmetry": 0.94, "isotope": "137Ba", "quadrupole_coupling_size_MHz": 103, "highest_NQR_line_MHz": 58.5}, "Nb1": {"Vzz_1e21_V_per_m2": -14.9, "asymmetry": 0.91, "Vzz_axis": "along c", "isotope": "93Nb", "quadrupole_coupling_size_MHz": 115, "highest_NQR_line_MHz": 17.8}, "Nb2": {"Vzz_1e21_V_per_m2": 6.03, "asymmetry": 0.88, "Vzz_axis": "at 45° to its shortest bond (to O)", "isotope": "93Nb", "quadrupole_coupling_size_MHz": 46.6, "highest_NQR_line_MHz": 7.27}, "Nb3": {"Vzz_1e21_V_per_m2": 3.41, "asymmetry": 1.0, "isotope": "93Nb", "quadrupole_coupling_size_MHz": 26.4, "highest_NQR_line_MHz": 4.02}, "O1": {"Vzz_1e21_V_per_m2": 0.32, "asymmetry": 0.68, "isotope": "17O", "quadrupole_coupling_size_MHz": 0.195, "highest_NQR_line_MHz": 0.054}, "O2": {"Vzz_1e21_V_per_m2": 1.55, "asymmetry": 0.2, "isotope": "17O", "quadrupole_coupling_size_MHz": 0.961, "highest_NQR_line_MHz": 0.286}, "O3": {"Vzz_1e21_V_per_m2": -1.88, "asymmetry": 0.86, "isotope": "17O", "quadrupole_coupling_size_MHz": 1.16, "highest_NQR_line_MHz": 0.315}, "O4": {"Vzz_1e21_V_per_m2": -3.04, "asymmetry": 0.58, "isotope": "17O", "quadrupole_coupling_size_MHz": 1.88, "highest_NQR_line_MHz": 0.534}, "O5": {"Vzz_1e21_V_per_m2": 2.85, "asymmetry": 0.9, "isotope": "17O", "quadrupole_coupling_size_MHz": 1.76, "highest_NQR_line_MHz": 0.473}, "O6": {"Vzz_1e21_V_per_m2": -2.28, "asymmetry": 0.84, "isotope": "17O", "quadrupole_coupling_size_MHz": 1.41, "highest_NQR_line_MHz": 0.383}, "O7": {"Vzz_1e21_V_per_m2": 1.18, "asymmetry": 0.94, "isotope": "17O", "quadrupole_coupling_size_MHz": 0.733, "highest_NQR_line_MHz": 0.196}}}, "ground_state": {"method": "r²SCAN", "program": "dft", "energy_above_hull_meV_per_atom": 2, "magnetic_order": "ferromagnetic", "kind_of_order_is_decided_in_this_method": false}, "notes_on_the_results": {"notes": ["By Löwdin's projections, Nb1's d orbitals hold 3.02 electrons, and dxy + dx²−y² − (dxz + dyz)/2 − dz² is −0.07, with z along the axis of Vzz; Nb2's d orbitals hold 3.04 electrons, and dxy + dx²−y² − (dxz + dyz)/2 − dz² is +0.08, with z along the axis of Vzz; Nb3's d orbitals hold 3.07 electrons, and dxy + dx²−y² − (dxz + dyz)/2 − dz² is −0.08, with z along the axis of Vzz. These counts move charge from anions to cations, so they compare only between sites with like neighbours, and to about 0.03 electron. A positive imbalance makes Vzz more positive, but uneven p orbitals, which aren't counted, often outweigh it.", "At Ba, O1, O2, O3, O4, O5, O6 and O7, a coarser mesh of k-points may change the gradient by up to a quarter, or by 0.04 × 10²¹ V/m² where it is small.", "Where the asymmetry is near 1, Vzz's sign and axis say little.", "The remaining notes are on the crystal's structure and ground state.", "The magnetic order is undecided, since a rougher run with opposed spins, which are slight within the atomic spheres, ended near or below parallel spins and wasn't followed up."]}, "run_times": {"this_property": ["r²SCAN single point with electric field gradients, 2 runs (76 atoms, spin-polarised): 4.3 min (60 k-points) and 6.2 min (120 k-points) on 16 vCPUs (AMD EPYC).", "r²SCAN single point (76 atoms, 135 k-points, spin-polarised): 8.8 min on 16 vCPUs (AMD EPYC).", "Together these used 5.1 vCPU-hours."]}}